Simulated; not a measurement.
{"series": "Responses to fields and strains: ZrO2 with 2n Ga on cation sites and n anion vacancies, in a cell of 32 formula units, as a (111) film at -2% strain", "what_changes": "the number n", "about": "These values are gathered from the members' own records, and the series may have further members that aren't given here. A pair of members is compared in the methods that have both. The methods disagree on it if two put it in opposite orders, each by more than any stated margin, and it's otherwise too close to tell if one is within that margin. Signs are counted likewise. A percentage is null where the mean size is within the margin. Agreement between methods doesn't show that they're right.", "quantities": [{"quantity": "the tetragonal phase's static permittivity normal to the film, with its fourfold axis at about 55° to the film's normal", "methods_and_checks": ["DFT, for one domain at 0 K, from structures that the learned potential PET-MAD proposed. Each functional has its own relaxations. Against measurements, the static permittivity of stress-free cells in r²SCAN+rVV10 had errors of −31 to +145% (8 values) in HfO2 and its alloys and −11 to +27% (6 values) in ZrO2 and its alloys."], "members": [{"member": "n = 0 (Zr32O64)", "r²SCAN+rVV10": 66.5, "r²SCAN": 67.0, "PBEsol": 71.1, "LDA": 49.6}, {"member": "n = 1 (Zr30Ga2O63)", "note": "In r²SCAN the tetragonal cell has distorted with the cell's own period, and only 53% of the Hf and Zr that could have eight bonds keep them. That can halve its permittivity. The other methods are in a less distorted form.", "r²SCAN+rVV10": 59.9, "r²SCAN": 38.5, "PBEsol": 66.1, "LDA": 43.4}, {"member": "n = 2 (Zr28Ga4O62)", "note": "In every method the tetragonal cell has distorted with the cell's own period, and only 33 to 38% of the Hf and Zr that could have eight bonds keep them. That can halve its permittivity.", "r²SCAN+rVV10": 25.8, "r²SCAN": 26.2, "PBEsol": 27.3, "LDA": 27.0}], "agreement": {"margin": 0.5, "all methods": {"on_each_member's_sign": {"agree": 3, "disagree": 0}, "on_each_pair's_order": {"agree": 3, "disagree": 0}}, "r²SCAN against r²SCAN+rVV10": {"on_each_member's_sign": {"agree": 3, "disagree": 0}, "on_each_pair's_order": {"agree": 3, "disagree": 0}, "mean_difference": -6.83, "mean_absolute_difference_as_percent_of_the_mean_size": 14.7, "mean_absolute_difference_in_changes_between_members_as_percent_of_their_mean_size": 53.8}, "PBEsol against r²SCAN+rVV10": {"on_each_member's_sign": {"agree": 3, "disagree": 0}, "on_each_pair's_order": {"agree": 3, "disagree": 0}, "mean_difference": 4.1, "mean_absolute_difference_as_percent_of_the_mean_size": 8.1, "mean_absolute_difference_in_changes_between_members_as_percent_of_their_mean_size": 11.5}, "LDA against r²SCAN+rVV10": {"on_each_member's_sign": {"agree": 3, "disagree": 0}, "on_each_pair's_order": {"agree": 3, "disagree": 0}, "mean_difference": -10.7, "mean_absolute_difference_as_percent_of_the_mean_size": 22.7, "mean_absolute_difference_in_changes_between_members_as_percent_of_their_mean_size": 44.5}}}]}